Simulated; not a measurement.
{"formula": "K2O", "space_group": "Fm-3m", "property": "relaxed structure and ground state", "method": {"name": "RPBE", "program": "dft", "in_general": "The crystal is relaxed with density functional theory in a plane-wave PAW code, using RPBE, a GGA functional, with spin. DFT starts from a learned potential's guess (PET-MAD or PET-OMat) where that lies near the starting structure, and from the starting structure too where the guess goes far. A few collinear magnetic orders are tried wherever a moment survives, and the relaxation keeps the starting symmetry unless such an order lowers it. All this is at 0 K, for perfectly ordered crystals, without zero-point energy, spin–orbit coupling, a Hubbard U or long-range dispersion forces."}, "structure": {"cell": {"a": 6.645}, "sites": [["K", "8c", 0.25, 0.25, 0.25], ["O", "4a", 0, 0, 0]], "relaxed_in": "RPBE", "starting_structure": "a measured one from the Crystallography Open Database", "before_relaxation": {"space_group": "Fm-3m", "cell": {"a": 6.436}, "sites": [["K", "8c", 0.25, 0.25, 0.25], ["O", "4a", 0, 0, 0]]}}, "values": {"volume_Å3_per_atom": 24.45, "density_g_per_cm3": 2.13, "formation_energy_eV_per_atom": -0.879, "band_gap_eV": 1.66, "least_direct_gap_eV": 2.01, "magnetic_order": "none"}, "measured": ["Measured at an unlisted temperature: a = 6.436 Å (Zintl et al., Zeitschrift für Elektrochemie und angewandte physikalische Chemie 40, 588, 1934; COD 1010878). Cells that old were often given in kX units, and so may be 0.2% too short. The relaxed volume is 10.1% larger."], "notes_on_the_results": {"notes": ["Relaxed K₂O: space group Fm-3m, 3 atoms in the primitive cell, 24.45 Å³ per atom, 2.13 g/cm³", "Neighbours: K has 4 O at 2.88 Å [KO₄ tetrahedron]. O has 8 K at 2.88 Å [OK₈ cube]. The shortest K–K distance is 3.32 Å.", "Formation energy: −0.879 eV per atom, from bcc K (space group Im-3m) and O₂ molecules.", "Magnetism: no moments survive from a start with parallel spins.", "Band gap (RPBE): 1.66 eV, indirect, from X to Γ. The least direct gap is 2.01 eV, at Γ."]}, "run_times": {"this_calculation": ["RPBE single point, 2 runs (3 atoms): 4 s (8×8×8 k-mesh) and 5 s (5×5×5 k-mesh, spin-polarised) on 4 vCPUs (AMD EPYC).", "RPBE relaxation (3 atoms, 5×5×5 k-mesh, 6 steps): 8 s on 4 vCPUs (AMD EPYC).", "RPBE single point with band energies, 3 runs (3 atoms, 5×5×5 k-mesh): from 4 s (bands at 15 k-points) to 6 s (bands at 47 k-points) on 4 vCPUs, summing to 15 s.", "Together these used 2.1 vCPU-minutes."]}}